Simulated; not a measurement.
{"material": "RuO₂ on β-Ga₂O₃(100)", "family": "contacts to zinc oxide and gallium oxide", "design": {"semiconductor": "beta-Ga2O3", "face": "(100)", "contact": "RuO2"}, "name": "RuO₂ on β-Ga₂O₃(100)", "semiconductor": "beta-Ga2O3", "semiconductor_face": "(100)", "contact": "RuO2", "contact_structure": "rutile type", "contact_space_group": "P4_2/mnm", "spin": "none, so any magnetic order is left out", "terminating_element": null, "segregated_element": null, "method": "Periodic cells of alternating semiconductor and contact, each with two interfaces and its own orientation of the contact, which takes the strain. The learned potential PET-MAD chose each cell's endings and arrangement. The DFT code then relaxed all but the semiconductor's middle in r²SCAN (PAW, 480 eV). A barrier joins r²SCAN's Fermi level to the bulk's HSE06 band edges through the electrostatic potential in that middle. It and the interface energy are means of the cell's two interfaces. The interface energy is against the bulk semiconductor and the strained contact, whose strain energy is the learned potential's, at the chemical potentials given, and against the pure element for any added atoms. A relaxation has settled once its forces are under 0.12 eV/Å and the next step promises under 0.03 eV, or once they are under 0.35 eV/Å and two steps have gained under 0.03 eV.", "check_against_measurements": {"summary": "This method failed its comparison with measurements on such contacts. Against published electron barriers of 28 contacts on ZnO and β-Ga₂O₃, it was 0.57 eV off (root mean square), and 0.28 eV too low on average. The difference between two contacts was 0.75 eV off, which is worse than the 0.25 eV of predicting none, as it makes barriers vary with the metal far more than measured ones do. Compounds and interface energies are unchecked. That comparison came before the search was made to favour stoichiometric faces, and a rerun of most of its cases was still worse than predicting none. The calculated gaps of ZnO and β-Ga₂O₃ are only 2.50 and 4.19 eV, against a measured 3.35 (as quoted in Allen's thesis, University of Canterbury, 2008) and 4.88 (as quoted by Mock et al., Physical Review B 96, 245205, 2017), so hole barriers are probably too low. So these values are this method's, and aren't known to be a real contact's.", "properties": {}}, "notes": ["every interface is clean and at 0 K; the search lets the outer 3 to 4 Å of each crystal mix, which for a reactive metal can take up most or all of the contact, as that may be only 11 Å thick", "the search is short and can miss the lowest arrangement, and the barriers have no image lowering or band bending", "the k-mesh is shifted to leave out the zone's centre, so states at a band's very edge aren't sampled; a negative barrier means that the Fermi level lies in the band, and its size is rough"], "caution": "Some of these results are doubtful; see the notes after them.", "electron_barrier_eV": 1.38, "hole_barrier_eV": 2.81, "hse06_band_gap_eV": 4.19, "interface_energy_J_per_m2": 1.44, "values_are": "means over the cells", "cells_without_a_result": 0, "barrier_standard_error_eV": 0.16, "barrier_standard_error_is": "from the 0.27 eV by which such a contact's cells usually scatter", "chemical_potentials_against_the_elements_eV": {"Ga": -3.89, "O": -0.89, "Ru": -1.77}, "cells": [{"contact_face": "(101)", "contact_strains_percent": [6.5, 1.7], "area_angstrom2": 52.9, "formula": "Ga48O112Ru20", "electron_barrier_eV": 1.34, "hole_barrier_eV": 2.85, "interface_energy_J_per_m2": 1.35, "k_mesh": [6, 4, 1], "largest_force_eV_per_angstrom": 0.091, "relaxation_settled": true, "thickest_mixed_layer_angstrom": 0.0, "contact_atoms": 64, "contact_atoms_over_3.6_angstrom_from_the_semiconductors": 37, "structure_from_the_learned_potential": {"lattice_angstrom": [[0.0, 5.808, 0.0], [-9.115, 0.0, 0.0], [-0.758, 0.153, 36.45]], "species": ["O", "O", "O", "O", "Ru", "Ru", "Ru", "Ru", "O", "O", "O", "O", "O", "O", "O", "O", "Ga", "Ga", "O", "O", "Ga", "Ga", "Ga", "Ga", "O", "O", "O", "O", "O", "O", "Ga", "Ga", "Ga", "Ga", "Ga", "Ga", "O", "O", "O", "O", "O", "O", "O", "O", "O", "O", "O", "O", "Ga", "Ga", "Ga", "Ga", "Ga", "Ga", "O", "O", "O", "O", "O", "O", "Ga", "Ga", "Ga", "Ga", "Ga", "Ga", "O", "O", "O", "O", "O", "O", "O", "O", "O", "O", "O", "O", "Ga", "Ga", "Ga", "Ga", "Ga", "Ga", "O", "O", "O", "O", "O", "O", "Ga", "Ga", "Ga", "Ga", "Ga", "Ga", "O", "O", "O", "O", "O", "O", "O", "O", "O", "O", "O", "O", "Ga", "Ga", "Ga", "Ga", "Ga", "Ga", "O", "O", "O", "O", "O", "O", "Ga", "Ga", "Ga", "Ga", "O", "O", "Ga", "Ga", "O", "O", "O", "O", "O", "O", "O", "O", "Ru", "Ru", "Ru", "Ru", "O", "O", "O", "O", "O", "O", "O", "O", "Ru", "Ru", "Ru", "Ru", "O", "O", "O", "O", "O", "O", "O", "O", "Ru", "Ru", "Ru", "Ru", "O", "O", "O", "O", "O", "O", "O", "O", "Ru", "Ru", "Ru", "Ru", "O", "O", "O", "O"], "cartesian_positions_angstrom": [[-1.651, 2.651, -14.132], [-1.283, 5.587, -14.112], [-6.213, 2.638, -13.866], [-5.848, 5.567, -13.892], [-0.371, 1.424, -13.364], [-2.585, 4.388, -13.36], [-4.697, 1.381, -13.22], [-7.38, 4.438, -13.215], [-8.69, 3.073, -12.696], [-3.592, 2.904, -12.67], [-8.366, 0.115, -12.657], [-3.476, 0.055, -12.655], [-1.434, 1.632, -11.169], [-1.607, 4.247, -11.15], [-4.797, 1.524, -11.024], [-7.337, 4.342, -11.02], [-3.078, 2.911, -10.82], [-9.081, 2.964, -10.832], [-7.55, 1.777, -10.742], [-4.597, 4.117, -10.706], [-6.07, 2.936, -10.58], [-1.524, 0.042, -10.17], [-7.565, 0.103, -10.027], [-4.586, -0.021, -9.994], [-0.03, 0.017, -9.078], [-3.002, 0.09, -9.063], [-6.083, 0.067, -8.925], [-3.019, 2.834, -8.912], [-0.016, 2.988, -8.917], [-6.075, 2.913, -8.713], [-1.517, 2.945, -7.855], [-4.507, 2.939, -7.791], [-7.644, 2.938, -7.792], [-0.014, 5.758, -7.07], [-3.02, -0.026, -7.068], [-6.079, 5.731, -7.027], [-1.529, 4.552, -6.99], [-4.513, 4.565, -6.974], [-7.628, 4.552, -6.944], [-1.506, 1.355, -6.897], [-7.64, 1.335, -6.874], [-4.522, 1.341, -6.862], [-3.025, 0.159, -5.051], [-0.013, 0.156, -5.051], [-6.076, 0.154, -5.06], [-3.038, 2.77, -4.931], [0.0, 2.77, -4.931], [-6.076, 2.77, -4.931], [-1.519, 1.561, -4.864], [-7.596, 1.561, -4.864], [-4.557, 1.561, -4.864], [-3.038, 4.38, -4.054], [0.0, 4.38, -4.054], [-6.076, 4.38, -4.054], [-1.519, 4.423, -3.02], [-7.596, 4.423, -3.02], [-4.557, 4.423, -3.02], [-1.519, 1.426, -2.931], [-7.596, 1.426, -2.931], [-4.557, 1.426, -2.931], [0.0, 1.469, -1.897], [-6.076, 1.469, -1.897], [-3.038, 1.469, -1.897], [-1.519, 4.288, -1.087], [-7.596, 4.288, -1.087], [-4.557, 4.288, -1.087], [0.0, 3.079, -1.02], [-6.076, 3.079, -1.02], [-3.038, 3.079, -1.02], [0.0, 5.69, -0.913], [-6.076, 5.69, -0.913], [-3.038, 5.69, -0.913], [-1.519, 4.504, 0.913], [-7.596, 4.504, 0.913], [-4.557, 4.504, 0.913], [-1.519, 1.308, 1.02], [-7.596, 1.308, 1.02], [-4.557, 1.308, 1.02], [0.0, 0.099, 1.087], [-6.076, 0.099, 1.087], [-3.038, 0.099, 1.087], [-1.519, 2.918, 1.897], [-7.596, 2.918, 1.897], [-4.557, 2.918, 1.897], [0.0, 2.961, 2.931], [-6.076, 2.961, 2.931], [-3.038, 2.961, 2.931], [0.0, 5.772, 3.02], [-6.076, 5.772, 3.02], [-3.038, 5.772, 3.02], [-7.596, 0.006, 4.054], [-4.557, 0.006, 4.054], [-1.519, 0.006, 4.054], [0.0, 2.826, 4.864], [-6.076, 2.826, 4.864], [-3.038, 2.826, 4.864], [-7.596, 1.616, 4.931], [-4.557, 1.616, 4.931], [-1.519, 1.616, 4.931], [-7.609, 4.23, 5.052], [-4.558, 4.232, 5.06], [-1.506, 4.228, 5.051], [-3.004, 3.044, 6.863], [-6.121, 3.05, 6.874], [-9.101, 3.03, 6.898], [-6.11, 5.641, 6.946], [-2.996, 5.628, 6.977], [-0.012, 5.641, 6.992], [-4.562, 4.463, 7.027], [-1.502, 4.412, 7.068], [-7.612, 4.436, 7.07], [-6.124, 1.449, 7.793], [-2.986, 1.447, 7.791], [0.003, 1.44, 7.856], [-4.554, 1.472, 8.712], [-7.61, 1.396, 8.917], [-1.5, 1.547, 8.913], [-4.567, 4.318, 8.926], [-1.485, 4.294, 9.064], [-7.628, 4.37, 9.079], [-3.069, 4.409, 9.995], [-6.049, 4.286, 10.031], [-0.007, 4.342, 10.173], [-4.55, 1.454, 10.578], [-3.079, 0.269, 10.708], [-6.031, 2.612, 10.744], [-7.56, 1.42, 10.831], [-1.559, 1.474, 10.821], [-5.821, 0.05, 11.017], [-3.276, 2.863, 11.024], [-0.09, 0.136, 11.151], [-9.029, 2.75, 11.166], [-1.95, 4.328, 12.65], [-6.853, 4.283, 12.66], [-2.073, 1.48, 12.672], [-7.171, 1.318, 12.694], [-5.855, 5.767, 13.217], [-3.176, 3.004, 13.215], [-1.064, 5.805, 13.36], [-7.963, 2.967, 13.362], [-4.329, 4.621, 13.881], [-4.704, 1.731, 13.87], [-8.88, 4.611, 14.117], [-0.128, 1.738, 14.128], [-7.037, 3.126, 15.033], [-2.519, 3.116, 15.033], [-6.494, 0.176, 15.033], [-1.987, 0.207, 15.025], [-1.103, 1.88, 15.78], [-5.604, 1.877, 15.664], [-7.921, 4.793, 15.803], [-3.424, 4.782, 15.691], [-8.816, 0.646, 16.512], [-4.254, 0.65, 16.436], [-0.196, 3.532, 16.513], [-4.789, 3.558, 16.441], [-7.03, 4.971, 17.531], [-2.52, 4.943, 17.456], [-6.513, 2.051, 17.455], [-1.993, 2.048, 17.513], [-1.095, 3.723, 18.227], [-5.654, 3.716, 18.219], [-7.907, 0.857, 18.238], [-3.401, 0.799, 18.211], [-8.783, 2.514, 19.005], [-4.281, 2.476, 18.927], [-0.197, 5.407, 18.927], [-4.791, 5.388, 18.981], [-7.052, 1.001, 20.008], [-2.496, 0.996, 19.935], [-6.512, 3.88, 20.008], [-1.999, 3.914, 19.942], [-1.088, 5.57, 20.648], [-5.695, 5.558, 20.749], [-7.876, 2.674, 20.789], [-3.387, 2.655, 20.664], [-8.772, 4.376, 21.416], [-4.267, 4.327, 21.424], [-0.201, 1.424, 21.416], [-4.793, 1.418, 21.412]]}, "structure_relaxed_in_r2scan": {"lattice_angstrom": [[0.0, 5.808, 0.0], [-9.115, 0.0, 0.0], [-0.764, 0.215, 36.442]], "species": ["O", "O", "O", "O", "Ru", "Ru", "Ru", "Ru", "O", "O", "O", "O", "O", "O", "O", "O", "Ga", "Ga", "O", "O", "Ga", "Ga", "Ga", "Ga", "O", "O", "O", "O", "O", "O", "Ga", "Ga", "Ga", "Ga", "Ga", "Ga", "O", "O", "O", "O", "O", "O", "O", "O", "O", "O", "O", "O", "Ga", "Ga", "Ga", "Ga", "Ga", "Ga", "O", "O", "O", "O", "O", "O", "Ga", "Ga", "Ga", "Ga", "Ga", "Ga", "O", "O", "O", "O", "O", "O", "O", "O", "O", "O", "O", "O", "Ga", "Ga", "Ga", "Ga", "Ga", "Ga", "O", "O", "O", "O", "O", "O", "Ga", "Ga", "Ga", "Ga", "Ga", "Ga", "O", "O", "O", "O", "O", "O", "O", "O", "O", "O", "O", "O", "Ga", "Ga", "Ga", "Ga", "Ga", "Ga", "O", "O", "O", "O", "O", "O", "Ga", "Ga", "Ga", "Ga", "O", "O", "Ga", "Ga", "O", "O", "O", "O", "O", "O", "O", "O", "Ru", "Ru", "Ru", "Ru", "O", "O", "O", "O", "O", "O", "O", "O", "Ru", "Ru", "Ru", "Ru", "O", "O", "O", "O", "O", "O", "O", "O", "Ru", "Ru", "Ru", "Ru", "O", "O", "O", "O", "O", "O", "O", "O", "Ru", "Ru", "Ru", "Ru", "O", "O", "O", "O"], "cartesian_positions_angstrom": [[-1.634, 2.555, -14.13], [-1.277, 5.552, -14.103], [-6.193, 2.65, -13.859], [-5.819, 5.569, -13.916], [-0.333, 1.416, -13.352], [-2.598, 4.386, -13.394], [-4.68, 1.38, -13.256], [-7.338, 4.397, -13.276], [-8.672, 3.06, -12.704], [-3.597, 2.918, -12.685], [-8.301, 0.097, -12.771], [-3.466, 0.065, -12.659], [-1.413, 1.635, -11.173], [-1.603, 4.25, -11.138], [-4.776, 1.544, -11.002], [-7.382, 4.32, -10.968], [-3.092, 2.918, -10.834], [-9.067, 2.99, -10.836], [-7.55, 1.761, -10.729], [-4.616, 4.124, -10.695], [-6.078, 2.93, -10.562], [-1.529, 0.051, -10.17], [-7.57, 0.098, -10.002], [-4.586, -0.012, -9.998], [-0.04, 0.026, -9.052], [-3.006, 0.084, -9.047], [-6.079, 0.065, -8.908], [-3.022, 2.845, -8.908], [-0.013, 2.985, -8.903], [-6.076, 2.911, -8.693], [-1.519, 2.948, -7.861], [-4.504, 2.944, -7.791], [-7.647, 2.94, -7.786], [-0.019, 5.759, -7.07], [-3.022, -0.026, -7.07], [-6.078, 5.731, -7.022], [-1.533, 4.55, -6.976], [-4.514, 4.562, -6.951], [-7.63, 4.555, -6.93], [-1.511, 1.357, -6.886], [-7.64, 1.335, -6.859], [-4.522, 1.341, -6.852], [-3.026, 0.166, -5.034], [-0.014, 0.163, -5.034], [-6.076, 0.161, -5.043], [-3.038, 2.77, -4.931], [0.0, 2.77, -4.931], [-6.076, 2.77, -4.931], [-1.519, 1.561, -4.864], [-7.596, 1.561, -4.864], [-4.557, 1.561, -4.864], [-3.038, 4.38, -4.054], [0.0, 4.38, -4.054], [-6.076, 4.38, -4.054], [-1.519, 4.423, -3.02], [-7.596, 4.423, -3.02], [-4.557, 4.423, -3.02], [-1.519, 1.426, -2.931], [-7.596, 1.426, -2.931], [-4.557, 1.426, -2.931], [0.0, 1.469, -1.897], [-6.076, 1.469, -1.897], [-3.038, 1.469, -1.897], [-1.519, 4.288, -1.087], [-7.596, 4.288, -1.087], [-4.557, 4.288, -1.087], [0.0, 3.079, -1.02], [-6.076, 3.079, -1.02], [-3.038, 3.079, -1.02], [0.0, 5.69, -0.913], [-6.076, 5.69, -0.913], [-3.038, 5.69, -0.913], [-1.519, 4.504, 0.913], [-7.596, 4.504, 0.913], [-4.557, 4.504, 0.913], [-1.519, 1.308, 1.02], [-7.596, 1.308, 1.02], [-4.557, 1.308, 1.02], [0.0, 0.099, 1.087], [-6.076, 0.099, 1.087], [-3.038, 0.099, 1.087], [-1.519, 2.918, 1.897], [-7.596, 2.918, 1.897], [-4.557, 2.918, 1.897], [0.0, 2.961, 2.931], [-6.076, 2.961, 2.931], [-3.038, 2.961, 2.931], [0.0, 5.772, 3.02], [-6.076, 5.772, 3.02], [-3.038, 5.772, 3.02], [-7.596, 0.006, 4.054], [-4.557, 0.006, 4.054], [-1.519, 0.006, 4.054], [0.0, 2.826, 4.864], [-6.076, 2.826, 4.864], [-3.038, 2.826, 4.864], [-7.596, 1.616, 4.931], [-4.557, 1.616, 4.931], [-1.519, 1.616, 4.931], [-7.61, 4.224, 5.034], [-4.557, 4.226, 5.043], [-1.507, 4.221, 5.033], [-3.004, 3.042, 6.852], [-6.121, 3.048, 6.86], [-9.106, 3.026, 6.886], [-6.111, 5.636, 6.931], [-2.995, 5.629, 6.951], [-0.014, 5.64, 6.976], [-4.558, 4.46, 7.024], [-1.504, 4.409, 7.07], [-7.615, 4.432, 7.07], [-6.128, 1.443, 7.786], [-2.985, 1.439, 7.791], [-0.001, 1.434, 7.861], [-4.558, 1.469, 8.693], [-7.609, 1.396, 8.902], [-1.504, 1.536, 8.909], [-4.559, 4.316, 8.91], [-1.488, 4.296, 9.046], [-7.635, 4.356, 9.052], [-3.066, 4.391, 10.002], [-6.05, 4.28, 10.002], [-0.011, 4.328, 10.169], [-4.56, 1.449, 10.562], [-3.097, 0.256, 10.696], [-6.032, 2.618, 10.73], [-7.55, 1.389, 10.835], [-1.572, 1.462, 10.835], [-5.862, 0.058, 10.97], [-3.257, 2.832, 11.002], [-0.085, 0.129, 11.134], [-9.01, 2.743, 11.172], [-1.945, 4.302, 12.64], [-6.79, 4.283, 12.77], [-2.076, 1.455, 12.69], [-7.157, 1.318, 12.701], [-5.818, 5.79, 13.272], [-3.167, 2.992, 13.258], [-1.09, 5.788, 13.391], [-7.931, 2.964, 13.351], [-4.306, 4.608, 13.907], [-4.686, 1.709, 13.857], [-8.878, 4.638, 14.106], [-0.115, 1.836, 14.132], [-7.023, 3.119, 15.047], [-2.498, 3.135, 15.044], [-6.504, 0.191, 15.05], [-2.01, 0.204, 15.046], [-1.089, 1.896, 15.782], [-5.614, 1.886, 15.692], [-7.918, 4.803, 15.792], [-3.404, 4.795, 15.714], [-8.804, 0.675, 16.501], [-4.264, 0.678, 16.441], [-0.194, 3.564, 16.504], [-4.772, 3.577, 16.444], [-7.015, 4.969, 17.523], [-2.501, 4.943, 17.476], [-6.516, 2.06, 17.471], [-1.993, 2.053, 17.513], [-1.084, 3.743, 18.231], [-5.648, 3.737, 18.221], [-7.897, 0.865, 18.23], [-3.392, 0.827, 18.202], [-8.788, 2.542, 18.977], [-4.278, 2.514, 18.922], [-0.185, 5.445, 18.924], [-4.774, 5.43, 18.959], [-7.037, 1.021, 19.999], [-2.49, 1.013, 19.938], [-6.529, 3.896, 19.994], [-1.987, 3.924, 19.946], [-1.085, 5.604, 20.652], [-5.683, 5.588, 20.723], [-7.889, 2.709, 20.752], [-3.374, 2.682, 20.659], [-8.786, 4.41, 21.388], [-4.288, 4.373, 21.398], [-0.193, 1.48, 21.394], [-4.779, 1.445, 21.398]]}}, {"contact_face": "(101)", "contact_strains_percent": [6.5, 1.7], "area_angstrom2": 52.9, "formula": "Ga48O112Ru20", "electron_barrier_eV": 1.43, "hole_barrier_eV": 2.76, "interface_energy_J_per_m2": 1.37, "k_mesh": [6, 4, 1], "largest_force_eV_per_angstrom": 0.092, "relaxation_settled": true, "thickest_mixed_layer_angstrom": 0.0, "contact_atoms": 61, "contact_atoms_over_3.6_angstrom_from_the_semiconductors": 37, "structure_from_the_learned_potential": {"lattice_angstrom": [[0.0, 5.808, 0.0], [-9.115, 0.0, 0.0], [3.894, -0.252, 36.445]], "species": ["Ru", "Ru", "Ru", "Ru", "O", "O", "O", "O", "O", "O", "O", "O", "Ru", "Ru", "Ru", "Ru", "O", "O", "O", "O", "O", "O", "O", "O", "Ga", "Ga", "O", "O", "Ga", "Ga", "Ga", "Ga", "O", "O", "O", "O", "O", "O", "Ga", "Ga", "Ga", "Ga", "Ga", "Ga", "O", "O", "O", "O", "O", "O", "O", "O", "O", "O", "O", "O", "Ga", "Ga", "Ga", "Ga", "Ga", "Ga", "O", "O", "O", "O", "O", "O", "Ga", "Ga", "Ga", "Ga", "Ga", "Ga", "O", "O", "O", "O", "O", "O", "O", "O", "O", "O", "O", "O", "Ga", "Ga", "Ga", "Ga", "Ga", "Ga", "O", "O", "O", "O", "O", "O", "Ga", "Ga", "Ga", "Ga", "Ga", "Ga", "O", "O", "O", "O", "O", "O", "O", "O", "O", "O", "O", "O", "Ga", "Ga", "Ga", "Ga", "Ga", "Ga", "O", "O", "O", "O", "O", "O", "Ga", "Ga", "Ga", "Ga", "O", "O", "Ga", "Ga", "O", "O", "O", "O", "O", "O", "O", "O", "Ru", "Ru", "Ru", "Ru", "O", "O", "O", "O", "O", "O", "O", "O", "Ru", "Ru", "Ru", "Ru", "O", "O", "O", "O", "O", "O", "O", "O", "Ru", "Ru", "Ru", "Ru", "O", "O", "O", "O", "O", "O", "O", "O"], "cartesian_positions_angstrom": [[-8.79, 0.472, -15.801], [-6.494, 3.388, -15.786], [-4.186, 0.483, -15.696], [-2.004, 3.368, -15.661], [-1.108, 1.666, -15.037], [-0.562, 4.618, -15.036], [-5.085, 4.621, -15.035], [-5.614, 1.713, -15.026], [-7.473, 3.233, -14.135], [-7.835, 0.298, -14.114], [-3.273, 0.314, -13.89], [-2.907, 3.237, -13.865], [-8.749, 4.462, -13.366], [-6.536, 1.498, -13.358], [-1.74, 1.451, -13.219], [-4.422, 4.505, -13.217], [-0.434, 2.818, -12.695], [-5.534, 2.988, -12.674], [-0.757, -0.036, -12.664], [-5.646, 0.023, -12.656], [-7.509, 1.625, -11.17], [-7.68, 4.24, -11.148], [-1.77, 1.547, -11.019], [-4.312, 4.366, -11.024], [-0.042, 2.908, -10.83], [-6.044, 2.961, -10.823], [-4.514, 1.767, -10.738], [-1.561, 4.107, -10.714], [-3.047, 2.949, -10.58], [-7.585, 0.033, -10.172], [-1.545, -0.02, -10.021], [-4.524, 0.107, -10.004], [-9.078, 0.086, -9.079], [-6.104, 0.018, -9.064], [-3.031, 0.063, -8.925], [-9.097, 2.833, -8.918], [-6.093, 2.99, -8.912], [-3.045, 2.92, -8.713], [-7.6, 2.946, -7.855], [-1.471, 2.939, -7.8], [-4.607, 2.94, -7.782], [-9.099, -0.026, -7.074], [-6.093, 5.759, -7.063], [-3.035, 5.73, -7.026], [-7.608, 4.552, -6.99], [-1.472, 4.561, -6.974], [-4.588, 4.556, -6.94], [-7.586, 1.356, -6.897], [-4.601, 1.336, -6.871], [-1.483, 1.342, -6.864], [-3.037, 0.154, -5.06], [0.012, 0.159, -5.052], [-6.09, 0.157, -5.05], [-3.038, 2.77, -4.931], [0.0, 2.77, -4.931], [-6.076, 2.77, -4.931], [-1.519, 1.561, -4.864], [-7.596, 1.561, -4.864], [-4.557, 1.561, -4.864], [-3.038, 4.38, -4.054], [0.0, 4.38, -4.054], [-6.076, 4.38, -4.054], [-1.519, 4.423, -3.02], [-7.596, 4.423, -3.02], [-4.557, 4.423, -3.02], [-1.519, 1.426, -2.931], [-7.596, 1.426, -2.931], [-4.557, 1.426, -2.931], [0.0, 1.469, -1.897], [-6.076, 1.469, -1.897], [-3.038, 1.469, -1.897], [-1.519, 4.288, -1.087], [-7.596, 4.288, -1.087], [-4.557, 4.288, -1.087], [0.0, 3.079, -1.02], [-6.076, 3.079, -1.02], [-3.038, 3.079, -1.02], [0.0, 5.69, -0.913], [-6.076, 5.69, -0.913], [-3.038, 5.69, -0.913], [-1.519, 4.504, 0.913], [-7.596, 4.504, 0.913], [-4.557, 4.504, 0.913], [-1.519, 1.308, 1.02], [-7.596, 1.308, 1.02], [-4.557, 1.308, 1.02], [0.0, 0.099, 1.087], [-6.076, 0.099, 1.087], [-3.038, 0.099, 1.087], [-1.519, 2.918, 1.897], [-7.596, 2.918, 1.897], [-4.557, 2.918, 1.897], [0.0, 2.961, 2.931], [-6.076, 2.961, 2.931], [-3.038, 2.961, 2.931], [0.0, 5.772, 3.02], [-6.076, 5.772, 3.02], [-3.038, 5.772, 3.02], [-7.596, 0.006, 4.054], [-4.557, 0.006, 4.054], [-1.519, 0.006, 4.054], [0.0, 2.826, 4.864], [-6.076, 2.826, 4.864], [-3.038, 2.826, 4.864], [-7.596, 1.616, 4.931], [-4.557, 1.616, 4.931], [-1.519, 1.616, 4.931], [-7.582, 4.23, 5.05], [-4.57, 4.227, 5.052], [-1.521, 4.232, 5.06], [-3.073, 3.043, 6.866], [-9.071, 3.049, 6.872], [-6.086, 3.029, 6.898], [-9.085, 5.637, 6.942], [-3.085, 5.632, 6.977], [-6.064, 5.64, 6.992], [-1.525, 4.463, 7.027], [-7.58, 4.435, 7.062], [-4.574, 4.411, 7.074], [-9.063, 1.446, 7.782], [-3.085, 1.447, 7.801], [-6.071, 1.44, 7.855], [-1.511, 1.466, 8.713], [-4.574, 1.551, 8.918], [-7.579, 1.395, 8.91], [-1.527, 4.321, 8.927], [-7.567, 4.366, 9.061], [-4.593, 4.297, 9.081], [-0.032, 4.279, 10.003], [-3.012, 4.406, 10.026], [-6.087, 4.348, 10.171], [-1.51, 1.44, 10.58], [-2.995, 0.281, 10.716], [-0.042, 2.62, 10.737], [-4.52, 1.475, 10.828], [-7.634, 1.418, 10.82], [-2.782, 2.841, 11.026], [-0.238, 5.832, 11.016], [-5.993, 0.143, 11.144], [-6.167, 2.755, 11.166], [-8.023, 4.367, 12.649], [-3.805, 4.423, 12.645], [-8.141, 1.398, 12.672], [-4.127, 1.568, 12.693], [-2.817, 2.935, 13.212], [-0.133, 5.689, 13.215], [-7.133, 2.887, 13.357], [-4.922, 5.731, 13.36], [-1.288, 4.066, 13.88], [-1.656, 1.14, 13.862], [-5.833, 4.087, 14.106], [-6.204, 1.15, 14.131], [-8.057, 2.673, 15.022], [-3.452, 2.72, 15.03], [-8.589, 5.568, 15.032], [-3.996, 5.572, 15.029], [-4.884, 3.911, 15.796], [-0.376, 3.901, 15.69], [-7.182, 0.995, 15.785], [-2.558, 1.016, 15.657], [-5.794, 2.257, 16.506], [-1.192, 2.222, 16.434], [-6.293, 5.143, 16.511], [-1.733, 5.148, 16.432], [-8.074, 0.816, 17.52], [-3.464, 0.855, 17.439], [-8.587, 3.73, 17.463], [-3.994, 3.744, 17.519], [-4.891, 2.065, 18.221], [-0.333, 2.066, 18.221], [-7.197, 4.938, 18.239], [-2.587, 5.0, 18.203], [-5.786, 0.384, 18.922], [-1.194, 0.4, 18.978], [-6.318, 3.277, 19.002], [-1.709, 3.316, 18.921], [-8.05, 4.79, 20.008], [-3.489, 4.796, 19.93], [-8.589, 1.908, 20.006], [-3.985, 1.873, 19.934]]}, "structure_relaxed_in_r2scan": {"lattice_angstrom": [[0.0, 5.808, 0.0], [-9.115, 0.0, 0.0], [3.908, -0.316, 36.43]], "species": ["Ru", "Ru", "Ru", "Ru", "O", "O", "O", "O", "O", "O", "O", "O", "Ru", "Ru", "Ru", "Ru", "O", "O", "O", "O", "O", "O", "O", "O", "Ga", "Ga", "O", "O", "Ga", "Ga", "Ga", "Ga", "O", "O", "O", "O", "O", "O", "Ga", "Ga", "Ga", "Ga", "Ga", "Ga", "O", "O", "O", "O", "O", "O", "O", "O", "O", "O", "O", "O", "Ga", "Ga", "Ga", "Ga", "Ga", "Ga", "O", "O", "O", "O", "O", "O", "Ga", "Ga", "Ga", "Ga", "Ga", "Ga", "O", "O", "O", "O", "O", "O", "O", "O", "O", "O", "O", "O", "Ga", "Ga", "Ga", "Ga", "Ga", "Ga", "O", "O", "O", "O", "O", "O", "Ga", "Ga", "Ga", "Ga", "Ga", "Ga", "O", "O", "O", "O", "O", "O", "O", "O", "O", "O", "O", "O", "Ga", "Ga", "Ga", "Ga", "Ga", "Ga", "O", "O", "O", "O", "O", "O", "Ga", "Ga", "Ga", "Ga", "O", "O", "Ga", "Ga", "O", "O", "O", "O", "O", "O", "O", "O", "Ru", "Ru", "Ru", "Ru", "O", "O", "O", "O", "O", "O", "O", "O", "Ru", "Ru", "Ru", "Ru", "O", "O", "O", "O", "O", "O", "O", "O", "Ru", "Ru", "Ru", "Ru", "O", "O", "O", "O", "O", "O", "O", "O"], "cartesian_positions_angstrom": [[-8.791, 0.496, -15.79], [-6.505, 3.416, -15.785], [-4.199, 0.518, -15.706], [-1.995, 3.393, -15.675], [-1.087, 1.689, -15.046], [-0.571, 4.624, -15.041], [-5.107, 4.653, -15.037], [-5.6, 1.726, -15.039], [-7.482, 3.278, -14.126], [-7.845, 0.314, -14.098], [-3.282, 0.337, -13.906], [-2.94, 3.283, -13.868], [-8.774, 4.467, -13.36], [-6.534, 1.508, -13.392], [-1.76, 1.471, -13.266], [-4.443, 4.5, -13.248], [-0.453, 2.828, -12.703], [-5.513, 2.972, -12.679], [-0.814, -0.039, -12.718], [-5.639, 0.02, -12.682], [-7.51, 1.629, -11.159], [-7.688, 4.24, -11.151], [-1.738, 1.561, -10.981], [-4.343, 4.337, -10.984], [-0.045, 2.889, -10.838], [-6.021, 2.961, -10.831], [-4.499, 1.752, -10.714], [-1.562, 4.108, -10.694], [-3.04, 2.942, -10.561], [-7.583, 0.03, -10.171], [-1.541, -0.02, -10.011], [-4.524, 0.092, -9.993], [-9.073, 0.076, -9.056], [-6.108, 0.023, -9.042], [-3.028, 0.056, -8.908], [-9.097, 2.84, -8.904], [-6.09, 2.986, -8.903], [-3.042, 2.922, -8.69], [-7.597, 2.947, -7.859], [-1.466, 2.944, -7.795], [-4.609, 2.941, -7.781], [-9.097, -0.027, -7.076], [-6.092, 5.758, -7.064], [-3.033, 5.729, -7.023], [-7.606, 4.55, -6.974], [-1.471, 4.56, -6.947], [-4.589, 4.555, -6.924], [-7.584, 1.356, -6.884], [-4.6, 1.335, -6.858], [-1.483, 1.341, -6.853], [-3.037, 0.16, -5.041], [0.014, 0.166, -5.032], [-6.089, 0.163, -5.031], [-3.038, 2.77, -4.931], [0.0, 2.77, -4.931], [-6.076, 2.77, -4.931], [-1.519, 1.561, -4.864], [-7.596, 1.561, -4.864], [-4.557, 1.561, -4.864], [-3.038, 4.38, -4.054], [0.0, 4.38, -4.054], [-6.076, 4.38, -4.054], [-1.519, 4.423, -3.02], [-7.596, 4.423, -3.02], [-4.557, 4.423, -3.02], [-1.519, 1.426, -2.931], [-7.596, 1.426, -2.931], [-4.557, 1.426, -2.931], [0.0, 1.469, -1.897], [-6.076, 1.469, -1.897], [-3.038, 1.469, -1.897], [-1.519, 4.288, -1.087], [-7.596, 4.288, -1.087], [-4.557, 4.288, -1.087], [0.0, 3.079, -1.02], [-6.076, 3.079, -1.02], [-3.038, 3.079, -1.02], [0.0, 5.69, -0.913], [-6.076, 5.69, -0.913], [-3.038, 5.69, -0.913], [-1.519, 4.504, 0.913], [-7.596, 4.504, 0.913], [-4.557, 4.504, 0.913], [-1.519, 1.308, 1.02], [-7.596, 1.308, 1.02], [-4.557, 1.308, 1.02], [0.0, 0.099, 1.087], [-6.076, 0.099, 1.087], [-3.038, 0.099, 1.087], [-1.519, 2.918, 1.897], [-7.596, 2.918, 1.897], [-4.557, 2.918, 1.897], [0.0, 2.961, 2.931], [-6.076, 2.961, 2.931], [-3.038, 2.961, 2.931], [0.0, 5.772, 3.02], [-6.076, 5.772, 3.02], [-3.038, 5.772, 3.02], [-7.596, 0.006, 4.054], [-4.557, 0.006, 4.054], [-1.519, 0.006, 4.054], [0.0, 2.826, 4.864], [-6.076, 2.826, 4.864], [-3.038, 2.826, 4.864], [-7.596, 1.616, 4.931], [-4.557, 1.616, 4.931], [-1.519, 1.616, 4.931], [-7.583, 4.224, 5.031], [-4.571, 4.221, 5.032], [-1.521, 4.226, 5.041], [-3.076, 3.047, 6.853], [-9.073, 3.054, 6.858], [-6.088, 3.033, 6.884], [-9.085, 5.641, 6.924], [-3.088, 5.637, 6.946], [-6.067, 5.647, 6.972], [-1.526, 4.467, 7.023], [-7.58, 4.438, 7.064], [-4.576, 4.415, 7.076], [-9.064, 1.448, 7.78], [-3.093, 1.444, 7.796], [-6.076, 1.441, 7.859], [-1.516, 1.469, 8.69], [-4.577, 1.55, 8.904], [-7.583, 1.404, 8.902], [-1.533, 4.334, 8.908], [-7.565, 4.366, 9.041], [-4.6, 4.314, 9.057], [-0.035, 4.299, 9.989], [-3.018, 4.411, 10.015], [-6.089, 4.36, 10.17], [-1.518, 1.451, 10.56], [-2.995, 0.285, 10.692], [-0.058, 2.64, 10.712], [-4.513, 1.5, 10.838], [-7.652, 1.43, 10.83], [-2.82, 2.831, 10.982], [-0.216, 5.862, 10.982], [-5.988, 0.15, 11.151], [-6.163, 2.762, 11.16], [-8.041, 4.367, 12.695], [-3.746, 4.435, 12.703], [-8.164, 1.42, 12.677], [-4.102, 1.563, 12.704], [-2.808, 2.927, 13.265], [-0.114, 5.701, 13.246], [-7.136, 2.882, 13.394], [-4.904, 5.733, 13.362], [-1.284, 4.047, 13.905], [-1.611, 1.086, 13.872], [-5.829, 4.085, 14.098], [-6.193, 1.129, 14.124], [-8.073, 2.666, 15.04], [-3.477, 2.704, 15.044], [-8.565, 5.547, 15.037], [-3.99, 5.575, 15.039], [-4.884, 3.898, 15.792], [-0.362, 3.875, 15.704], [-7.17, 0.98, 15.786], [-2.563, 0.998, 15.671], [-5.79, 2.222, 16.502], [-1.205, 2.194, 16.436], [-6.284, 5.114, 16.503], [-1.716, 5.12, 16.429], [-8.078, 0.804, 17.516], [-3.466, 0.842, 17.445], [-8.568, 3.724, 17.475], [-3.981, 3.738, 17.519], [-4.883, 2.041, 18.214], [-0.327, 2.04, 18.214], [-7.188, 4.923, 18.237], [-2.579, 4.966, 18.192], [-5.784, 0.343, 18.912], [-1.2, 0.357, 18.953], [-6.3, 3.239, 18.982], [-1.69, 3.276, 18.914], [-8.05, 4.765, 20.0], [-3.482, 4.773, 19.928], [-8.562, 1.885, 19.992], [-3.979, 1.857, 19.928]]}}, {"contact_face": "(100)", "contact_strains_percent": [1.7, -6.5], "area_angstrom2": 52.9, "formula": "Ga47O118Ru24", "electron_barrier_eV": 1.37, "hole_barrier_eV": 2.82, "interface_energy_J_per_m2": 1.59, "rough_electron_barriers_at_the_semiconductors_upper_and_lower_faces_from_the_field_in_its_middle_eV": [0.98, 1.76], "k_mesh": [6, 4, 1], "largest_force_eV_per_angstrom": 0.067, "relaxation_settled": true, "thickest_mixed_layer_angstrom": 0.0, "contact_atoms": 71, "contact_atoms_over_3.6_angstrom_from_the_semiconductors": 47, "structure_from_the_learned_potential": {"lattice_angstrom": [[0.0, 5.808, 0.0], [-9.115, 0.0, 0.0], [-1.304, 2.843, 37.665]], "species": ["Ru", "Ru", "Ru", "Ru", "O", "O", "O", "O", "O", "O", "O", "O", "Ru", "Ru", "Ru", "Ru", "O", "O", "O", "O", "O", "O", "O", "O", "Ga", "Ga", "O", "Ga", "O", "Ga", "Ga", "Ga", "O", "O", "O", "O", "O", "O", "Ga", "Ga", "Ga", "Ga", "Ga", "Ga", "O", "O", "O", "O", "O", "O", "O", "O", "O", "O", "O", "O", "Ga", "Ga", "Ga", "Ga", "Ga", "Ga", "O", "O", "O", "O", "O", "O", "Ga", "Ga", "Ga", "Ga", "Ga", "Ga", "O", "O", "O", "O", "O", "O", "O", "O", "O", "O", "O", "O", "Ga", "Ga", "Ga", "Ga", "Ga", "Ga", "O", "O", "O", "O", "O", "O", "Ga", "Ga", "Ga", "Ga", "Ga", "Ga", "O", "O", "O", "O", "O", "O", "O", "O", "O", "O", "O", "O", "Ga", "Ga", "Ga", "Ga", "Ga", "Ga", "O", "O", "O", "O", "O", "O", "Ga", "Ga", "Ga", "Ga", "Ga", "O", "O", "O", "O", "O", "O", "O", "O", "Ru", "Ru", "Ru", "Ru", "O", "O", "O", "O", "O", "O", "O", "O", "Ru", "Ru", "Ru", "Ru", "O", "O", "O", "O", "O", "O", "O", "O", "Ru", "Ru", "Ru", "Ru", "O", "O", "O", "O", "O", "O", "O", "O", "Ru", "Ru", "Ru", "Ru", "O", "O", "O", "O", "O", "O", "O", "O"], "cartesian_positions_angstrom": [[-0.427, -0.006, -15.728], [-0.47, 2.998, -15.624], [-5.074, 0.12, -15.492], [-5.113, 2.87, -15.397], [-8.565, 1.461, -14.895], [-8.451, 4.435, -14.872], [-4.097, 4.435, -14.673], [-3.944, 1.451, -14.644], [-1.605, 0.015, -14.242], [-1.759, 2.967, -14.142], [-6.288, 0.076, -13.902], [-6.454, 2.917, -13.806], [-2.698, 4.514, -13.323], [-2.632, 1.372, -13.268], [-7.621, 1.362, -13.211], [-7.577, 4.529, -13.188], [-8.703, 2.96, -12.74], [-3.524, 2.938, -12.572], [-8.817, 0.025, -12.517], [-3.554, 0.033, -12.267], [-7.35, 4.288, -11.077], [-1.595, 1.613, -11.202], [-7.367, 1.61, -11.09], [-1.598, 4.231, -11.138], [-0.117, 2.931, -10.938], [-3.166, 2.949, -10.691], [-4.626, 1.69, -10.671], [-6.022, 2.943, -10.603], [-4.623, 4.2, -10.644], [-1.518, 0.033, -10.179], [-7.538, 0.048, -10.066], [-4.549, 0.047, -9.933], [-9.112, 0.055, -9.123], [-2.945, 0.061, -9.004], [-9.117, 2.91, -9.016], [-6.115, 0.072, -8.918], [-3.002, 2.902, -8.814], [-6.136, 2.918, -8.733], [-1.475, 2.943, -7.845], [-4.552, 2.931, -7.8], [-7.675, 2.942, -7.8], [-0.006, -0.028, -7.067], [-3.012, 5.751, -7.063], [-6.086, 5.729, -7.027], [-1.477, 4.546, -6.978], [-4.536, 4.556, -6.968], [-7.65, 4.552, -6.952], [-1.478, 1.354, -6.889], [-7.653, 1.346, -6.87], [-4.541, 1.333, -6.865], [-3.023, 0.154, -5.059], [-0.007, 0.162, -5.035], [-6.084, 0.154, -5.058], [-3.038, 2.77, -4.931], [0.0, 2.77, -4.931], [-6.076, 2.77, -4.931], [-1.519, 1.561, -4.864], [-7.596, 1.561, -4.864], [-4.557, 1.561, -4.864], [-3.038, 4.38, -4.054], [0.0, 4.38, -4.054], [-6.076, 4.38, -4.054], [-1.519, 4.423, -3.02], [-7.596, 4.423, -3.02], [-4.557, 4.423, -3.02], [-1.519, 1.426, -2.931], [-7.596, 1.426, -2.931], [-4.557, 1.426, -2.931], [0.0, 1.469, -1.897], [-6.076, 1.469, -1.897], [-3.038, 1.469, -1.897], [-1.519, 4.288, -1.087], [-7.596, 4.288, -1.087], [-4.557, 4.288, -1.087], [0.0, 3.079, -1.02], [-6.076, 3.079, -1.02], [-3.038, 3.079, -1.02], [0.0, 5.69, -0.913], [-6.076, 5.69, -0.913], [-3.038, 5.69, -0.913], [-1.519, 4.504, 0.913], [-7.596, 4.504, 0.913], [-4.557, 4.504, 0.913], [-1.519, 1.308, 1.02], [-7.596, 1.308, 1.02], [-4.557, 1.308, 1.02], [0.0, 0.099, 1.087], [-6.076, 0.099, 1.087], [-3.038, 0.099, 1.087], [-1.519, 2.918, 1.897], [-7.596, 2.918, 1.897], [-4.557, 2.918, 1.897], [0.0, 2.961, 2.931], [-6.076, 2.961, 2.931], [-3.038, 2.961, 2.931], [0.0, 5.772, 3.02], [-6.076, 5.772, 3.02], [-3.038, 5.772, 3.02], [-7.596, 0.006, 4.054], [-4.557, 0.006, 4.054], [-1.519, 0.006, 4.054], [0.0, 2.826, 4.864], [-6.076, 2.826, 4.864], [-3.038, 2.826, 4.864], [-7.596, 1.616, 4.931], [-4.557, 1.616, 4.931], [-1.519, 1.616, 4.931], [-7.564, 4.234, 5.067], [-4.598, 4.236, 5.066], [-1.517, 4.228, 5.041], [-3.059, 3.058, 6.853], [-9.089, 3.052, 6.862], [-3.049, 5.646, 6.931], [-9.083, 5.647, 6.939], [-6.1, 3.025, 6.962], [-6.094, 5.655, 7.105], [-1.506, 4.46, 7.009], [-4.556, 4.45, 7.036], [-7.596, 4.428, 7.08], [-0.093, 1.451, 7.792], [-3.012, 1.454, 7.794], [-6.148, 1.461, 7.96], [-1.554, 1.487, 8.836], [-4.53, 1.471, 8.908], [-1.432, 4.341, 8.942], [-4.471, 4.33, 8.995], [-7.738, 1.471, 9.016], [-7.57, 4.328, 9.088], [-2.926, 4.325, 9.918], [-6.017, 4.352, 10.117], [-9.082, 4.346, 10.174], [-8.558, 1.436, 10.716], [-4.456, 1.437, 10.771], [-0.474, 5.818, 11.127], [-0.463, 2.871, 11.123], [-5.312, 5.717, 11.182], [-5.306, 2.974, 11.168], [-2.829, 1.43, 11.601], [-7.369, 4.351, 11.718], [-2.709, 4.342, 11.715], [-7.296, 1.437, 12.041], [-1.811, 0.082, 12.702], [-1.796, 2.791, 12.674], [-6.426, 5.682, 12.857], [-6.412, 3.008, 12.83], [-0.93, 4.332, 13.566], [-5.472, 1.452, 13.637], [-0.77, 1.446, 13.64], [-5.308, 4.332, 13.681], [-3.133, 5.829, 14.157], [-3.085, 2.85, 14.085], [-7.737, 5.749, 14.279], [-7.682, 2.937, 14.224], [-4.09, 1.482, 15.043], [-3.979, 4.297, 15.078], [-8.744, 4.3, 15.093], [-8.622, 1.475, 15.116], [-5.037, 2.921, 15.991], [-0.542, 2.853, 16.026], [-4.968, 5.765, 15.92], [-0.484, 5.823, 15.956], [-7.262, 1.453, 16.547], [-2.806, 1.456, 16.49], [-7.397, 4.322, 16.507], [-2.69, 4.323, 16.571], [-6.353, 2.952, 17.418], [-1.821, 2.818, 17.48], [-6.323, 5.731, 17.35], [-1.792, 5.863, 17.411], [-5.448, 1.419, 18.257], [-0.742, 1.415, 18.326], [-5.347, 4.363, 18.33], [-0.874, 4.358, 18.268], [-7.653, 2.909, 18.909], [-3.192, 2.861, 18.936], [-7.579, 5.766, 18.821], [-3.106, 5.819, 18.836], [-8.537, 1.376, 19.759], [-4.173, 1.361, 19.767], [-8.629, 4.395, 19.714], [-4.096, 4.41, 19.795], [-5.066, 2.909, 20.63], [-0.425, 2.866, 20.499], [-5.156, 5.762, 20.739], [-0.513, 5.813, 20.594], [-7.313, 1.413, 21.349], [-2.824, 1.406, 21.153], [-7.428, 4.359, 21.265], [-2.724, 4.364, 21.192]]}, "structure_relaxed_in_r2scan": {"lattice_angstrom": [[0.0, 5.808, 0.0], [-9.115, 0.0, 0.0], [-1.263, 2.868, 37.676]], "species": ["Ru", "Ru", "Ru", "Ru", "O", "O", "O", "O", "O", "O", "O", "O", "Ru", "Ru", "Ru", "Ru", "O", "O", "O", "O", "O", "O", "O", "O", "Ga", "Ga", "O", "Ga", "O", "Ga", "Ga", "Ga", "O", "O", "O", "O", "O", "O", "Ga", "Ga", "Ga", "Ga", "Ga", "Ga", "O", "O", "O", "O", "O", "O", "O", "O", "O", "O", "O", "O", "Ga", "Ga", "Ga", "Ga", "Ga", "Ga", "O", "O", "O", "O", "O", "O", "Ga", "Ga", "Ga", "Ga", "Ga", "Ga", "O", "O", "O", "O", "O", "O", "O", "O", "O", "O", "O", "O", "Ga", "Ga", "Ga", "Ga", "Ga", "Ga", "O", "O", "O", "O", "O", "O", "Ga", "Ga", "Ga", "Ga", "Ga", "Ga", "O", "O", "O", "O", "O", "O", "O", "O", "O", "O", "O", "O", "Ga", "Ga", "Ga", "Ga", "Ga", "Ga", "O", "O", "O", "O", "O", "O", "Ga", "Ga", "Ga", "Ga", "Ga", "O", "O", "O", "O", "O", "O", "O", "O", "Ru", "Ru", "Ru", "Ru", "O", "O", "O", "O", "O", "O", "O", "O", "Ru", "Ru", "Ru", "Ru", "O", "O", "O", "O", "O", "O", "O", "O", "Ru", "Ru", "Ru", "Ru", "O", "O", "O", "O", "O", "O", "O", "O", "Ru", "Ru", "Ru", "Ru", "O", "O", "O", "O", "O", "O", "O", "O"], "cartesian_positions_angstrom": [[-0.475, 0.046, -15.82], [-0.585, 2.948, -15.661], [-5.178, 0.034, -15.522], [-5.191, 2.948, -15.424], [-8.644, 1.458, -14.898], [-8.655, 4.434, -14.896], [-4.158, 4.426, -14.658], [-4.177, 1.461, -14.655], [-1.733, 0.044, -14.396], [-1.874, 2.937, -14.261], [-6.395, 0.035, -13.964], [-6.556, 2.95, -13.83], [-2.744, 4.534, -13.392], [-2.751, 1.351, -13.394], [-7.697, 1.348, -13.244], [-7.7, 4.544, -13.244], [-8.797, 2.945, -12.74], [-3.492, 2.946, -12.58], [-8.935, 0.041, -12.543], [-3.618, 0.035, -12.302], [-7.376, 4.294, -11.088], [-1.602, 1.639, -11.091], [-7.382, 1.596, -11.092], [-1.596, 4.238, -11.07], [-0.126, 2.934, -10.919], [-3.143, 2.938, -10.688], [-4.633, 1.698, -10.667], [-6.042, 2.942, -10.61], [-4.626, 4.183, -10.639], [-1.517, 0.04, -10.138], [-7.54, 0.043, -10.063], [-4.549, 0.042, -9.965], [-9.099, 0.053, -9.08], [-2.97, 0.056, -8.983], [-9.11, 2.92, -8.981], [-6.108, 0.061, -8.918], [-3.013, 2.91, -8.794], [-6.141, 2.918, -8.733], [-1.48, 2.947, -7.843], [-4.561, 2.936, -7.802], [-7.672, 2.949, -7.788], [-0.005, -0.028, -7.068], [-3.022, 5.749, -7.062], [-6.083, 5.736, -7.029], [-1.483, 4.55, -6.964], [-4.546, 4.551, -6.938], [-7.642, 4.556, -6.926], [-1.484, 1.354, -6.877], [-7.645, 1.346, -6.855], [-4.549, 1.335, -6.853], [-3.026, 0.161, -5.042], [-0.007, 0.169, -5.017], [-6.082, 0.162, -5.036], [-3.038, 2.77, -4.931], [0.0, 2.77, -4.931], [-6.076, 2.77, -4.931], [-1.519, 1.561, -4.864], [-7.596, 1.561, -4.864], [-4.557, 1.561, -4.864], [-3.038, 4.38, -4.054], [0.0, 4.38, -4.054], [-6.076, 4.38, -4.054], [-1.519, 4.423, -3.02], [-7.596, 4.423, -3.02], [-4.557, 4.423, -3.02], [-1.519, 1.426, -2.931], [-7.596, 1.426, -2.931], [-4.557, 1.426, -2.931], [0.0, 1.469, -1.897], [-6.076, 1.469, -1.897], [-3.038, 1.469, -1.897], [-1.519, 4.288, -1.087], [-7.596, 4.288, -1.087], [-4.557, 4.288, -1.087], [0.0, 3.079, -1.02], [-6.076, 3.079, -1.02], [-3.038, 3.079, -1.02], [0.0, 5.69, -0.913], [-6.076, 5.69, -0.913], [-3.038, 5.69, -0.913], [-1.519, 4.504, 0.913], [-7.596, 4.504, 0.913], [-4.557, 4.504, 0.913], [-1.519, 1.308, 1.02], [-7.596, 1.308, 1.02], [-4.557, 1.308, 1.02], [0.0, 0.099, 1.087], [-6.076, 0.099, 1.087], [-3.038, 0.099, 1.087], [-1.519, 2.918, 1.897], [-7.596, 2.918, 1.897], [-4.557, 2.918, 1.897], [0.0, 2.961, 2.931], [-6.076, 2.961, 2.931], [-3.038, 2.961, 2.931], [0.0, 5.772, 3.02], [-6.076, 5.772, 3.02], [-3.038, 5.772, 3.02], [-7.596, 0.006, 4.054], [-4.557, 0.006, 4.054], [-1.519, 0.006, 4.054], [0.0, 2.826, 4.864], [-6.076, 2.826, 4.864], [-3.038, 2.826, 4.864], [-7.596, 1.616, 4.931], [-4.557, 1.616, 4.931], [-1.519, 1.616, 4.931], [-7.566, 4.228, 5.051], [-4.597, 4.229, 5.048], [-1.516, 4.222, 5.029], [-3.062, 3.056, 6.837], [-9.09, 3.05, 6.852], [-3.049, 5.643, 6.905], [-9.081, 5.642, 6.928], [-6.098, 3.021, 6.94], [-6.09, 5.648, 7.082], [-1.503, 4.456, 7.017], [-4.55, 4.444, 7.033], [-7.594, 4.422, 7.083], [-0.105, 1.444, 7.787], [-3.031, 1.447, 7.779], [-6.16, 1.453, 7.949], [-1.574, 1.477, 8.811], [-4.546, 1.47, 8.886], [-1.422, 4.347, 8.938], [-4.441, 4.331, 8.98], [-7.742, 1.462, 8.99], [-7.552, 4.328, 9.072], [-2.907, 4.333, 9.929], [-5.993, 4.349, 10.106], [-9.058, 4.351, 10.193], [-8.546, 1.454, 10.713], [-4.496, 1.451, 10.755], [-0.471, 5.845, 11.092], [-0.472, 2.866, 11.107], [-5.278, 5.702, 11.164], [-5.271, 3.008, 11.179], [-2.844, 1.451, 11.563], [-7.4, 4.354, 11.689], [-2.709, 4.352, 11.733], [-7.258, 1.453, 12.007], [-1.835, 0.133, 12.673], [-1.836, 2.767, 12.68], [-6.436, 5.661, 12.845], [-6.434, 3.049, 12.85], [-0.965, 4.353, 13.553], [-5.492, 1.447, 13.651], [-0.753, 1.45, 13.632], [-5.301, 4.358, 13.701], [-3.123, 5.854, 14.121], [-3.132, 2.86, 14.125], [-7.753, 5.76, 14.227], [-7.756, 2.946, 14.23], [-4.109, 1.451, 15.026], [-3.974, 4.358, 15.081], [-8.816, 4.355, 15.028], [-8.644, 1.447, 15.129], [-5.03, 2.933, 15.953], [-0.55, 2.875, 15.993], [-5.019, 5.778, 15.943], [-0.565, 5.83, 15.986], [-7.296, 1.454, 16.499], [-2.846, 1.455, 16.476], [-7.452, 4.35, 16.442], [-2.741, 4.34, 16.55], [-6.396, 2.97, 17.36], [-1.842, 2.85, 17.465], [-6.348, 5.74, 17.312], [-1.865, 5.852, 17.449], [-5.468, 1.459, 18.241], [-0.786, 1.419, 18.306], [-5.388, 4.348, 18.324], [-0.912, 4.373, 18.309], [-7.683, 2.925, 18.882], [-3.202, 2.881, 18.872], [-7.57, 5.785, 18.763], [-3.222, 5.828, 18.835], [-8.575, 1.354, 19.714], [-4.23, 1.447, 19.753], [-8.613, 4.464, 19.72], [-4.18, 4.364, 19.777], [-5.156, 2.902, 20.683], [-0.406, 2.898, 20.49], [-5.14, 5.815, 20.739], [-0.569, 5.814, 20.615], [-7.386, 1.415, 21.271], [-2.798, 1.449, 21.085], [-7.392, 4.394, 21.288], [-2.794, 4.37, 21.089]]}}], "notes_on_the_results": {"known_limit": "This design's search didn't favour stoichiometric faces.", "notes": ["the valence edge is the highest level on the k-mesh, without spin–orbit coupling, so the gap and the hole barrier may be a little over this method's converged values"]}, "run_times": ["structure search with the learned potential PET-MAD, 4 runs (134 to 189 atoms): 578 to 893 s each on 16 vCPUs (AMD EPYC, Intel Xeon).", "r²SCAN relaxation, 3 runs (180 to 189 atoms): 285 to 751 s each on 16 vCPUs (AMD EPYC, Intel Xeon).", "r²SCAN single point (180 atoms): 665 s on 16 vCPUs (AMD EPYC).", "r²SCAN single point, 2 runs (180 to 189 atoms): 266 to 557 s each on 16 vCPUs (AMD EPYC)."]}